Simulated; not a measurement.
{"formula": "Ni5Pt7", "space_group": "Pmm2", "property": "magnetic ground state among collinear orders", "method": {"name": "r²SCAN", "program": "dft", "known_error": "On metals of V to Ni other than oxides and halides in our tests, it told rightly whether a magnet has a net moment or is an antiferromagnet in 82 of 96, made strong magnets' net moments 14% too large on average, and gave moments to 13 of 22 that have no magnetic order. Its competing phases and elements may have used any of our builds. Put on one zero, their energies agreed within 0.13 meV per atom in nine of ten, but about one magnetic run in fifty ended in another state."}, "notes": ["The moments are spins alone, and a site's is that within a sphere whose radius is about 0.4 of its atom's shortest bond.", "A label such as Ni1 counts that element's sites, in the structure's order.", "The values with spin–orbit coupling rest on a further run, with no atom moved and the spins started along c. All the others leave it out.", "Moments that are too large can reverse the polarisation's sign, as they do in iron.", "In our tests r²SCAN made most magnetic metals' net moments too large, a few by over half. A weak moment can be several times too large, and even a large one may not be real."], "caution": "Some of these results are doubtful; see the notes after them.", "values": {"magnetic_order": "ferromagnetic", "kind_of_order_is_decided_in_this_method": true, "net_moment_μB_per_formula_unit": 6.75, "magnetisation_T": 0.48, "site_moments_μB": {"Ni1": 1.11, "Ni2": 1.07, "Ni3": 1.02, "Pt1": 0.29, "Pt2": 0.34, "Pt3": 0.25, "Pt4": 0.26, "Pt5": 0.22}, "spin_polarisation_at_fermi_level_percent": -36, "with_spin_orbit": {"sizes_of_spin_moments_μB": {"Ni": 1.04, "Pt": {"from": 0.21, "to": 0.32}}, "net_spin_moment_μB_per_formula_unit": 6.49}, "without_it_on_the_same_k_points": {"sizes_of_spin_moments_μB": {"Ni": 1.07, "Pt": {"from": 0.21, "to": 0.33}}, "net_spin_moment_μB_per_formula_unit": 6.73}, "list_of_orders": [{"order": "parallel spins", "energy_meV_per_magnetic_atom": 0}, {"order": "spins opposed in none of the Ni1–Ni3 pairs at 2.58 Å, none of the Ni2–Ni3 pairs at 2.68 Å, all of the Ni2–Ni2 pairs at 2.77 Å and none of the Ni1–Ni2 pairs at 4.66 Å", "energy_meV_per_magnetic_atom": 26}, {"order": "spins opposed in none of the Ni1–Ni3 pairs at 2.58 Å, none of the Ni2–Ni3 pairs at 2.68 Å, none of the Ni2–Ni2 pairs at 2.77 Å and all of the Ni1–Ni2 pairs at 4.66 Å", "energy_meV_per_magnetic_atom": 30}, {"order": "spins opposed in all of the Ni1–Ni3 pairs at 2.58 Å, none of the Ni2–Ni3 pairs at 2.68 Å, none of the Ni2–Ni2 pairs at 2.77 Å and none of the Ni1–Ni2 pairs at 4.66 Å", "energy_meV_per_magnetic_atom": 68}]}, "structure": {"cell": {"a": 2.718, "b": 8.051, "c": 7.502}, "sites": [["Ni", "1a", 0, 0, 0], ["Ni", "2g", 0, 0.3278, 0.4874], ["Ni", "2h", 0.5, 0.1618, 0.2356], ["Pt", "1a", 0, 0, 0.4666], ["Pt", "1d", 0.5, 0.5, 0.262], ["Pt", "1d", 0.5, 0.5, 0.726], ["Pt", "2g", 0, 0.3216, 1.0023], ["Pt", "2h", 0.5, 0.1662, 0.7352]], "relaxed_in": "r²SCAN", "starting_structure": "a calculated one from the Alexandria database"}, "ground_state": {"method": "r²SCAN", "program": "dft", "energy_above_hull_meV_per_atom": 30}, "notes_on_the_results": {"notes": ["By their coarse meshes of k-points, the list's energies can be several meV off.", "The polarisation is averaged over about 0.1 eV, and is negative since it favours the minority spin.", "This is the lowest state found from 36 collinear starts. The list's distances and energies, per Ni, are from rougher runs with fewer k-points, on the structure relaxed from parallel spins. With the two compared states relaxed and with the full k-points, the best other state lies 24 meV per Ni higher. The list leaves out further states, from +34 up."]}}